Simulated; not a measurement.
{"formula": "V3RuRh6", "space_group": "P2_1/m", "property": "Bader charges", "method": {"name": "r²SCAN, with Bader's analysis of the density", "program": "our DFT code", "known_error": "In our tests on over 100 crystals, our DFT code's and VASP's mean charges of an element differed by 0.01 e in the median, and by about 0.3 e at most, in perchlorates, where our DFT code's match a calculation with all the electrons."}, "notes": ["Sites are numbered by element in the order of the structure's list, and are given only where an element's atoms differ by 0.05 e or more.", "A Bader charge is not an oxidation state: in a salt it's usually smaller, and in an alloy it also counts how the atoms share the space.", "Our own script averages the atoms' charges, and gives any maximum of the density on a bond between two like atoms of a non-metal or metalloid to those atoms.", "Electrons between the atoms, as in an electride, count as an atom's unless the density has a maximum there.", "The remaining notes are on the crystal's structure and ground state.", "r²SCAN can give a metal moments that are too large, or that the real one lacks, and can choose the wrong order."], "caution": "The crystal's structure or ground state is in some doubt; see the notes after the results.", "values": {"mean_charges_e": {"V": 1.17, "Ru": -0.05, "Rh": -0.58}, "charges_of_unlike_sites_e": {"V1": 1.12, "V2": 1.23, "V3": 1.16, "Rh1": -0.56, "Rh2": -0.56, "Rh3": -0.63, "Rh4": -0.43, "Rh5": -0.48, "Rh6": -0.81}, "mean_basin_volumes_Å3": {"V": 9.5, "Ru": 14.0, "Rh": 15.4}}, "structure": {"cell": {"a": 7.156, "b": 4.284, "c": 9.322, "beta": 109.19}, "sites": [["V", "2e", 0.0875, 0.25, 0.2334], ["V", "2e", 0.3008, 0.25, 0.0299], ["V", "2e", 0.6932, 0.25, 0.6284], ["Ru", "2e", 0.9026, 0.25, 0.4336], ["Rh", "2e", 0.0957, 0.25, 0.7321], ["Rh", "2e", 0.2973, 0.25, 0.5319], ["Rh", "2e", 0.4924, 0.25, 0.3285], ["Rh", "2e", 0.5004, 0.25, 0.8351], ["Rh", "2e", 0.7012, 0.25, 0.1329], ["Rh", "2e", 0.8928, 0.25, 0.9287]], "relaxed_in": "r²SCAN", "starting_structure": "a calculated one from the Alexandria database"}, "ground_state": {"method": "r²SCAN", "program": "our DFT code", "energy_above_hull_meV_per_atom": 41, "magnetic_order": "ferromagnetic", "kind_of_order_is_decided_in_this_method": false}, "notes_on_the_results": {"notes": ["The remaining notes are on the crystal's structure and ground state.", "The magnetic order is undecided, since the lowest states are too close to rank with confidence."]}, "run_times": {"this_property": ["Our DFT code, r²SCAN single point with Bader charges (20 atoms, 320 k-points, spin-polarised): 4.3 min on 16 vCPUs (Intel Xeon)."]}}